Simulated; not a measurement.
{"material": "amorphous Ta₈₇Ti₇Ga₆ oxide", "family": "optical oxide films and glasses", "design": {"base": "Ta", "second": "Ti", "second_percent": 7, "third": "Ga", "third_percent": 6, "fourth": null, "fourth_percent": 0}, "nominal_atomic_percent": {"Ga": 1.76, "O": 70.63, "Ta": 25.55, "Ti": 2.06}, "method": "One cell of this glass, which learned potentials quenched from the melt and DFT then relaxed. One cell's values scatter about the glass's. Springs kept the hot anions from pairing. So fast a quench leaves more disorder than a real glass has, and the composition may really crystallise or unmix. VASP then calculated the cells in r²SCAN+rVV10 at one k-point, without spin. A cell counts as relaxed if no force is over 0.15 eV/Å. A learned potential proposes how the ions follow a strain or a field, and directions in which it slides are pinned. That can leave one cell's modulus a fifth too high. The moduli are Voigt's averages, an upper bound. Neighbours are counted within 1.32 times the cation's usual distance to its three nearest anions, and their means are over the cations. The mean bond length averages each kind of bond's median. The formation energy is from the elements' crystals and molecules, whose runs had their own cutoff and k-meshes, with no correction. The electrons' responses are plain r²SCAN's. The spectrum is of independent electrons on a finer mesh, with the empty bands raised by HSE06's shift. Tauc's line is fitted where α is 30,000 to 200,000 per cm, and no gap is given where it ends well below the cells' lowest transitions. The index is at 633 nm, from ε∞ in a finite field, with that spectrum's dispersion.", "check_against_measurements": {"summary": "Against measurements on dense films and bulk glasses of oxides and oxynitrides, this method's mean error, and its root-mean-square error in a change, were: density 1% low and 5% (45 cases); Young's modulus 18% low and 21% (29 cases); index 1% high and 3% (34 cases); dielectric constant κ 3% low and 37% (76 cases); Tauc gap 13% low and 23% (31 cases, and 1 with no value). Over amorphous materials of all sorts, they were 1% high and 2% for 50 bond lengths, and 1% high and 13% for 53 coordination numbers. No formation energy or thermal conductivity was compared.", "properties": {"density": {"bar": "met", "least_change_taken_as_resolved": "12%"}, "Young's modulus": {"bar": "missed, with an error in a change of 21% (23% among films), against a bar of 11% and 64% for predicting no change", "least_change_taken_as_resolved": "26%"}, "refractive index": {"bar": "missed, with an error in a change of 4.1% among films, against a bar of 3.5% and 19% for predicting no change", "least_change_taken_as_resolved": "7%"}, "dielectric constant κ": {"bar": "missed, with an error in a change of 37% (45% among films), against a bar of 15% and 90% for predicting no change", "least_change_taken_as_resolved": "57%"}, "Tauc gap": {"bar": "missed, with an error in a change of 23%, against a bar of 9% and 39% for predicting no change", "least_change_taken_as_resolved": "26%"}, "mean bond length": {"bar": "missed, with an error in a change of 2.7% among films, against a bar of 2% and 22% for predicting no change", "least_change_taken_as_resolved": "4%"}, "mean coordination number": {"bar": "missed, with an error in a change of 13% (15% among films), against a bar of 10% and 69% for predicting no change", "least_change_taken_as_resolved": "17%"}}}, "atoms_in_the_cell": {"Ga": 2, "O": 72, "Ta": 26, "Ti": 2}, "density_g_per_cm3": 7.401, "youngs_modulus_gpa": 88.765, "mean_coordination": 5.433, "mean_bond_length_angstrom": 1.943, "formation_energy_ev_per_atom": -2.975, "static_dielectric_constant": 17.639, "refractive_index": 2.127, "tauc_gap_ev": 4.531, "bulk_modulus_gpa": 63.415, "shear_modulus_gpa": 35.038, "electronic_dielectric_constant": 4.334, "hse06_gap_between_levels_at_gamma_ev": 4.63, "failures": [], "structure_from_the_learned_potential": {"cubic_cell_side_angstrom": 11.174, "positions_angstrom": {"Ga": [[2.335, 7.247, 0.797], [10.651, 0.927, 9.339]], "O": [[4.078, 6.785, 1.323], [3.627, 5.628, 9.222], [1.228, 7.827, 2.212], [8.646, 10.59, 11.146], [7.131, 3.356, 8.152], [1.608, 9.633, 3.905], [10.996, 10.495, 1.704], [10.497, 6.382, 0.404], [10.168, 1.624, 2.907], [2.84, 10.383, 7.652], [3.179, 7.427, 3.927], [6.391, 6.87, 2.034], [3.64, 9.353, 2.023], [5.039, 5.469, 6.977], [4.34, 9.903, 5.501], [6.486, 0.938, 9.722], [8.062, 11.069, 2.588], [3.636, 10.854, 10.639], [3.502, 4.533, 5.072], [8.621, 2.851, 10.024], [10.408, 7.053, 7.686], [7.387, 2.36, 3.576], [4.843, 2.33, 5.95], [5.567, 4.326, 2.074], [4.123, 2.527, 3.305], [10.139, 4.499, 1.779], [2.81, 0.744, 4.967], [8.794, 8.17, 1.743], [8.424, 6.8, 5.977], [10.457, 7.759, 4.366], [8.495, 5.886, 3.413], [6.52, 10.262, 7.759], [10.605, 4.558, 9.723], [6.314, 9.843, 11.147], [5.393, 6.89, 4.502], [9.935, 4.062, 4.366], [3.508, 7.412, 7.032], [1.426, 5.377, 7.983], [0.868, 5.646, 3.405], [9.74, 1.754, 5.536], [5.693, 4.107, 10.588], [6.949, 2.344, 0.85], [8.349, 5.724, 8.854], [9.456, 10.406, 4.576], [1.92, 8.957, 0.148], [6.917, 4.22, 5.521], [0.941, 3.157, 1.642], [6.465, 7.502, 7.726], [7.114, 8.92, 4.956], [1.724, 3.455, 10.138], [1.466, 8.23, 8.869], [7.059, 0.444, 5.256], [1.999, 2.878, 7.069], [9.068, 9.073, 6.97], [5.112, 0.844, 1.744], [10.725, 1.583, 11.052], [10.645, 2.358, 8.096], [5.769, 6.824, 10.274], [9.44, 4.359, 6.771], [9.1, 0.187, 8.712], [8.176, 8.653, 9.418], [1.166, 2.849, 4.634], [0.784, 0.325, 6.376], [1.802, 5.649, 0.258], [4.353, 3.237, 8.356], [1.246, 8.667, 6.055], [4.022, 8.58, 9.338], [6.017, 9.372, 2.365], [7.752, 5.452, 0.479], [2.022, 0.507, 1.733], [1.703, 6.331, 5.639], [0.928, 10.99, 9.458]], "Ta": [[9.025, 6.199, 1.582], [0.244, 1.302, 1.53], [1.156, 7.497, 4.168], [7.815, 9.725, 1.391], [7.624, 10.586, 9.442], [0.316, 2.072, 6.361], [8.35, 7.435, 8.033], [4.747, 10.469, 0.896], [4.761, 7.047, 8.626], [3.834, 6.324, 5.495], [2.608, 4.036, 8.665], [8.517, 5.068, 5.164], [0.299, 4.617, 0.226], [9.019, 8.71, 5.202], [2.382, 9.824, 9.474], [3.252, 2.602, 4.89], [1.032, 7.135, 7.437], [5.945, 2.547, 2.395], [8.718, 1.015, 4.133], [6.153, 10.19, 5.95], [9.182, 4.028, 8.619], [5.807, 5.615, 0.535], [2.387, 10.299, 5.852], [5.667, 3.674, 7.022], [1.534, 9.825, 1.988], [4.978, 7.768, 2.815]], "Ti": [[0.178, 4.031, 3.319], [6.838, 2.656, 10.206]]}}, "structure_relaxed_by_dft": {"cubic_cell_side_angstrom": 11.098, "positions_angstrom": {"Ga": [[2.337, 7.15, 0.775], [10.539, 0.918, 9.308]], "O": [[4.099, 6.765, 1.33], [3.628, 5.575, 9.229], [1.243, 7.713, 2.204], [8.649, 10.625, 10.98], [7.068, 3.329, 7.961], [1.559, 9.511, 3.886], [10.9, 10.431, 1.644], [10.57, 6.321, 0.431], [10.204, 1.656, 2.925], [2.831, 10.324, 7.589], [3.174, 7.271, 3.914], [6.379, 6.775, 2.133], [3.62, 9.266, 2.076], [5.09, 5.486, 7.062], [4.243, 9.805, 5.37], [6.339, 0.957, 9.48], [8.034, 11.087, 2.499], [3.621, 10.821, 10.597], [3.691, 4.38, 5.37], [8.434, 2.89, 9.961], [10.343, 6.971, 7.639], [7.412, 2.438, 3.413], [4.792, 2.09, 5.967], [5.478, 4.304, 1.999], [4.052, 2.618, 3.32], [10.056, 4.382, 1.712], [2.716, 0.692, 4.824], [8.781, 8.142, 1.662], [8.319, 6.779, 5.919], [10.392, 7.715, 4.331], [8.532, 5.921, 3.39], [6.469, 10.208, 7.614], [10.518, 4.513, 9.675], [6.314, 9.907, 11.042], [5.39, 6.867, 4.575], [9.74, 3.932, 4.287], [3.472, 7.37, 7.047], [1.435, 5.279, 7.986], [0.762, 5.553, 3.432], [9.655, 1.722, 5.55], [5.663, 4.191, 10.461], [6.652, 2.241, 0.724], [8.267, 5.702, 8.796], [9.364, 10.356, 4.486], [1.921, 8.879, 0.159], [6.77, 4.19, 5.366], [1.025, 3.117, 1.681], [6.419, 7.521, 7.67], [7.003, 8.935, 4.9], [1.723, 3.329, 10.104], [1.442, 8.188, 8.837], [7.002, 0.546, 5.114], [2.022, 2.773, 7.075], [9.042, 9.03, 6.888], [5.017, 0.766, 1.962], [10.626, 1.711, 10.975], [10.546, 2.383, 8.07], [5.808, 6.9, 10.251], [9.339, 4.357, 6.687], [9.007, 0.249, 8.563], [8.125, 8.644, 9.342], [1.141, 2.859, 4.679], [0.742, 0.276, 6.347], [1.896, 5.508, 0.286], [4.376, 3.178, 8.339], [1.25, 8.524, 6.016], [3.999, 8.548, 9.315], [6.03, 9.278, 2.269], [7.749, 5.473, 0.47], [2.034, 0.462, 1.718], [1.739, 6.192, 5.631], [0.919, 10.944, 9.452]], "Ta": [[9.053, 6.179, 1.559], [0.277, 1.288, 1.492], [1.155, 7.374, 4.157], [7.838, 9.731, 1.302], [7.53, 10.564, 9.314], [0.292, 2.046, 6.356], [8.3, 7.412, 7.962], [4.718, 10.396, 0.953], [4.779, 6.995, 8.628], [3.844, 6.265, 5.554], [2.629, 3.953, 8.653], [8.404, 5.029, 5.107], [0.356, 4.503, 0.226], [8.924, 8.659, 5.123], [2.404, 9.788, 9.411], [3.211, 2.515, 4.924], [1.053, 7.045, 7.431], [5.854, 2.533, 2.369], [8.662, 1.065, 4.077], [6.042, 10.239, 5.83], [9.099, 4.002, 8.56], [5.801, 5.642, 0.56], [2.313, 10.196, 5.788], [5.569, 3.626, 6.881], [1.505, 9.714, 1.963], [4.971, 7.722, 2.863]], "Ti": [[0.102, 3.915, 3.296], [6.642, 2.672, 10.015]]}}, "run_times": ["melt and quench on the learned potential PET-MAD-S 1.6 (with VASP's single points, to correct its pressure), 6 runs (96 to 102 atoms): 6,695 to 10,272 s each on 4 vCPUs (AMD EPYC).", "r²SCAN+rVV10 relaxation in VASP, 6 runs (96 to 102 atoms): 928 to 8,826 s each on 16 vCPUs (AMD EPYC).", "r²SCAN response to a field in VASP, 4 runs (102 atoms): 2,406 to 5,159 s each on 16 vCPUs (AMD EPYC).", "r²SCAN+rVV10 force constants in VASP, 4 runs (102 atoms): 1,341 to 2,091 s each on 16 vCPUs (AMD EPYC, Intel Xeon).", "r²SCAN+rVV10 elastic constants in VASP, 5 runs (96 to 102 atoms): 1,545 to 3,470 s each on 16 vCPUs (AMD EPYC, Intel Xeon).", "HSE06 levels in VASP, 4 runs (102 atoms): 225 to 790 s each on 16 vCPUs (AMD EPYC, Intel Xeon).", "r²SCAN optical spectrum in VASP, 4 runs (102 atoms): 664 to 1,848 s each on 16 vCPUs (AMD EPYC).", "r²SCAN+rVV10 elastic constants in VASP, with no result: 2,531 s on 16 vCPUs (AMD EPYC).", "r²SCAN response to a field in VASP (again, by damped steps, as the Born charges had missed their sum rule) (102 atoms): 4,313 s on 16 vCPUs (AMD EPYC)."]}